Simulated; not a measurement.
{"material": "amorphous Tb₀.₇P₀.₃O₁.₁N₀.₄₇ on GaN", "family": "amorphous insulators on GaN and silicon carbide", "design": {"channel": "GaN", "host": "Tb", "guest": "P", "share": 0.3, "nitrogen": 0.3}, "what": "one periodic stack of amorphous Tb₀.₇P₀.₃O₁.₁N₀.₄₇ and GaN(0001), with two interfaces", "formula": "Ga120Tb30H18N143O52P13", "method": "Quenched from the melt with the learned potential PET-MAD, and partly relaxed in r²SCAN (our DFT code) with the channel's inner planes held. The barriers use this stack's line-up, HSE06 edges for the channel, and dielectric-dependent PBE0 edges for the vibrating glass. The channel is two mirrored halves, whose backs are capped with hydrogen and face each other across a gap.", "check_against_measurements": {"summary": "Barriers for holes were compared with 18 photoemission values from three groups, mostly of simple oxides on GaN. A change of insulator within one group's values was 0.63 eV off, against 1.03 eV for predicting no change, but among the metal oxides alone it was hardly better than predicting no change. Barriers for electrons failed the same check (1.6 eV off, no better than no change), and oxynitrides, the interface's own dipole and the other properties are unchecked.", "properties": {"barrier for holes": {"bar": "missed, with an error in a change of 0.63 eV, where 0.5 was allowed and predicting no change gives 1.03", "least_change_taken_as_resolved": "0.65 eV"}}, "failed": {"barrier for electrons": "an error in a change of 1.63 eV, against a bar of 0.50 and 1.60 for predicting no change"}}, "known_limit": "Against 12 measured cases on GaN and SiC, ten of this method's conduction edges were within about 0.8 eV, as often high as low. MgO's was about 3 eV too low, and that of an oxide of Al and Ti 1.5 eV too high. So a change in the barrier for electrons between insulators was no better than predicting none. Where our DFT code holds a lanthanide's 4f shell in the core, it uses pslibrary's PAW files with an added f projector. That projector was set by agreement with VASP, so a repeat in VASP isn't wholly independent.", "caveats": ["The learned potential treated Tb as Y. DFT has Tb with its 4f shell in the core, so the edges leave out any 4f levels.", "By our own rule, a cell is partly crystallised if its cations' strongest Bragg peak is over half a perfect crystal's. Glassy ones have 0.15 to 0.4 of it, and some lie between.", "The hybrid's gaps of these glasses can miss those of real films by about 2 eV either way. Silica's is 9.9 eV against a measured 8.9 (Afanas'ev and Stesmans, 2000), and MgO's barriers on GaN are 2.3 eV for holes and 0.1 for electrons, against a measured 1.2 and 2.8 (Supardan and colleagues, 2019)."], "quench_ps": 13.8, "partly_crystallised": false, "strongest_bragg_peak_of_the_cations": 0.198, "barriers_ev": {"electrons": 1.636, "holes": -0.005}, "r2scan_gap_at_one_k_point_ev": 1.979, "largest_force_left_ev_angstrom": 0.213, "structure_from_learned_potential": {"lattice_angstrom": [[9.567, 5.524, 0.0], [-9.567, 5.524, 0.0], [0.0, 0.0, 46.381]], "sites_fractional": [["Ga", 0.9811, 0.4612, 0.6089], ["Ga", 0.1581, 0.8215, 0.6047], ["Ga", 0.0043, 0.0053, 0.6062], ["Ga", 0.1761, 0.3366, 0.5989], ["Ga", 0.3325, 0.6629, 0.6036], ["Ga", 0.3368, 0.1634, 0.6054], ["Ga", 0.5011, 0.4974, 0.6033], ["Ga", 0.6654, 0.8315, 0.6004], ["Ga", 0.4955, 0.9889, 0.6069], ["Ga", 0.6635, 0.3304, 0.6083], ["Ga", 0.8339, 0.6632, 0.6053], ["Ga", 0.844, 0.1761, 0.605], ["N", 0.1556, 0.6501, 0.5945], ["N", 0.3292, 0.9886, 0.5923], ["N", 0.1725, 0.166, 0.5902], ["N", 0.3417, 0.5043, 0.5886], ["N", 0.4967, 0.8288, 0.5895], ["N", 0.5022, 0.3318, 0.5914], ["N", 0.6684, 0.6636, 0.5909], ["N", 0.834, 0.002, 0.5914], ["N", 0.6625, 0.1613, 0.5934], ["N", 0.8328, 0.493, 0.5929], ["N", 0.9987, 0.8336, 0.5914], ["N", 0.0087, 0.3289, 0.5869], ["Ga", 0.164, 0.6631, 0.5501], ["Ga", 0.3331, 0.9983, 0.5496], ["Ga", 0.1674, 0.1656, 0.5484], ["Ga", 0.3351, 0.5013, 0.5473], ["Ga", 0.499, 0.8335, 0.548], ["Ga", 0.5008, 0.3327, 0.5492], ["Ga", 0.6671, 0.6655, 0.5484], ["Ga", 0.8348, 0.002, 0.5489], ["Ga", 0.6657, 0.166, 0.5502], ["Ga", 0.8334, 0.4983, 0.5501], ["Ga", 0.9998, 0.8337, 0.5492], ["Ga", 0.0003, 0.3336, 0.5468], ["N", 0.0, 0.5, 0.5351], ["N", 0.1667, 0.8333, 0.5351], ["N", 0.0, 0.0, 0.5351], ["N", 0.1667, 0.3333, 0.5351], ["N", 0.3333, 0.6667, 0.5351], ["N", 0.3333, 0.1667, 0.5351], ["N", 0.5, 0.5, 0.5351], ["N", 0.6667, 0.8333, 0.5351], ["N", 0.5, 0.0, 0.5351], ["N", 0.6667, 0.3333, 0.5351], ["N", 0.8333, 0.6667, 0.5351], ["N", 0.8333, 0.1667, 0.5351], ["Ga", 0.0, 0.5, 0.4929], ["Ga", 0.1667, 0.8333, 0.4929], ["Ga", 0.0, 0.0, 0.4929], ["Ga", 0.1667, 0.3333, 0.4929], ["Ga", 0.3333, 0.6667, 0.4929], ["Ga", 0.3333, 0.1667, 0.4929], ["Ga", 0.5, 0.5, 0.4929], ["Ga", 0.6667, 0.8333, 0.4929], ["Ga", 0.5, 0.0, 0.4929], ["Ga", 0.6667, 0.3333, 0.4929], ["Ga", 0.8333, 0.6667, 0.4929], ["Ga", 0.8333, 0.1667, 0.4929], ["N", 0.1667, 0.6667, 0.4791], ["N", 0.3333, 1.0, 0.4791], ["N", 0.1667, 0.1667, 0.4791], ["N", 0.3333, 0.5, 0.4791], ["N", 0.5, 0.8333, 0.4791], ["N", 0.5, 0.3333, 0.4791], ["N", 0.6667, 0.6667, 0.4791], ["N", 0.8333, 1.0, 0.4791], ["N", 0.6667, 0.1667, 0.4791], ["N", 0.8333, 0.5, 0.4791], ["N", 0.0, 0.8333, 0.4791], ["N", 1.0, 0.3333, 0.4791], ["Ga", 0.1667, 0.6667, 0.4369], ["Ga", 0.3333, 1.0, 0.4369], ["Ga", 0.1667, 0.1667, 0.4369], ["Ga", 0.3333, 0.5, 0.4369], ["Ga", 0.5, 0.8333, 0.4369], ["Ga", 0.5, 0.3333, 0.4369], ["Ga", 0.6667, 0.6667, 0.4369], ["Ga", 0.8333, 1.0, 0.4369], ["Ga", 0.6667, 0.1667, 0.4369], ["Ga", 0.8333, 0.5, 0.4369], ["Ga", 0.0, 0.8333, 0.4369], ["Ga", 1.0, 0.3333, 0.4369], ["N", 0.0, 0.5, 0.4231], ["N", 0.1667, 0.8333, 0.4231], ["N", 0.0, 0.0, 0.4231], ["N", 0.1667, 0.3333, 0.4231], ["N", 0.3333, 0.6667, 0.4231], ["N", 0.3333, 0.1667, 0.4231], ["N", 0.5, 0.5, 0.4231], ["N", 0.6667, 0.8333, 0.4231], ["N", 0.5, 0.0, 0.4231], ["N", 0.6667, 0.3333, 0.4231], ["N", 0.8333, 0.6667, 0.4231], ["N", 0.8333, 0.1667, 0.4231], ["Ga", 0.0, 0.5, 0.381], ["Ga", 0.1667, 0.8333, 0.381], ["Ga", 0.0, 0.0, 0.381], ["Ga", 0.1667, 0.3333, 0.381], ["Ga", 0.3333, 0.6667, 0.381], ["Ga", 0.3333, 0.1667, 0.381], ["Ga", 0.5, 0.5, 0.381], ["Ga", 0.6667, 0.8333, 0.381], ["Ga", 0.5, 0.0, 0.381], ["Ga", 0.6667, 0.3333, 0.381], ["Ga", 0.8333, 0.6667, 0.381], ["Ga", 0.8333, 0.1667, 0.381], ["N", 0.1667, 0.6667, 0.3672], ["N", 0.3333, 1.0, 0.3672], ["N", 0.1667, 0.1667, 0.3672], ["N", 0.3333, 0.5, 0.3672], ["N", 0.5, 0.8333, 0.3672], ["N", 0.5, 0.3333, 0.3672], ["N", 0.6667, 0.6667, 0.3672], ["N", 0.8333, 1.0, 0.3672], ["N", 0.6667, 0.1667, 0.3672], ["N", 0.8333, 0.5, 0.3672], ["N", 0.0, 0.8333, 0.3672], ["N", 1.0, 0.3333, 0.3672], ["H", 0.3333, 1.0, 0.3452], ["H", 0.1667, 0.1667, 0.3452], ["H", 0.3333, 0.5, 0.3452], ["H", 0.5, 0.8333, 0.3452], ["H", 0.6667, 0.6667, 0.3452], ["H", 0.6667, 0.1667, 0.3452], ["H", 0.8333, 0.5, 0.3452], ["H", 0.0, 0.8333, 0.3452], ["H", 1.0, 0.3333, 0.3452], ["Ga", 0.0023, 0.5027, 0.9974], ["Ga", 0.1693, 0.8367, 0.003], ["Ga", 0.0016, 0.0058, 0.0038], ["Ga", 0.1639, 0.3342, 0.997], ["Ga", 0.3368, 0.6658, 0.9966], ["Ga", 0.3342, 0.1699, 0.0018], ["Ga", 0.495, 0.4922, 0.9994], ["Ga", 0.6666, 0.8444, 0.0007], ["Ga", 0.4957, 0.9991, 0.9984], ["Ga", 0.6658, 0.3326, 0.0013], ["Ga", 0.8398, 0.6707, 0.0037], ["Ga", 0.8288, 0.1684, 0.9988], ["N", 0.1696, 0.6684, 0.0124], ["N", 0.3322, 0.0029, 0.0143], ["N", 0.1684, 0.1731, 0.014], ["N", 0.332, 0.4988, 0.0125], ["N", 0.4952, 0.8324, 0.0135], ["N", 0.4998, 0.3343, 0.0158], ["N", 0.667, 0.6676, 0.0113], ["N", 0.8355, 0.0064, 0.0144], ["N", 0.6632, 0.1639, 0.0143], ["N", 0.8371, 0.5025, 0.0134], ["N", 0.0023, 0.837, 0.0157], ["N", 0.9989, 0.3352, 0.0123], ["Ga", 0.1674, 0.6657, 0.0553], ["Ga", 0.3345, 0.0011, 0.0564], ["Ga", 0.168, 0.1692, 0.0562], ["Ga", 0.3327, 0.4998, 0.055], ["Ga", 0.4981, 0.8329, 0.0555], ["Ga", 0.5003, 0.3338, 0.0568], ["Ga", 0.6655, 0.6664, 0.0556], ["Ga", 0.8331, 0.0015, 0.0564], ["Ga", 0.6662, 0.1656, 0.0559], ["Ga", 0.8343, 0.4992, 0.0561], ["Ga", 0.0009, 0.834, 0.0576], ["Ga", 0.0, 0.3333, 0.0549], ["N", 0.0, 0.5, 0.0698], ["N", 0.1667, 0.8333, 0.0698], ["N", 0.0, 0.0, 0.0698], ["N", 0.1667, 0.3333, 0.0698], ["N", 0.3333, 0.6667, 0.0698], ["N", 0.3333, 0.1667, 0.0698], ["N", 0.5, 0.5, 0.0698], ["N", 0.6667, 0.8333, 0.0698], ["N", 0.5, 0.0, 0.0698], ["N", 0.6667, 0.3333, 0.0698], ["N", 0.8333, 0.6667, 0.0698], ["N", 0.8333, 0.1667, 0.0698], ["Ga", 0.0, 0.5, 0.112], ["Ga", 0.1667, 0.8333, 0.112], ["Ga", 0.0, 0.0, 0.112], ["Ga", 0.1667, 0.3333, 0.112], ["Ga", 0.3333, 0.6667, 0.112], ["Ga", 0.3333, 0.1667, 0.112], ["Ga", 0.5, 0.5, 0.112], ["Ga", 0.6667, 0.8333, 0.112], ["Ga", 0.5, 0.0, 0.112], ["Ga", 0.6667, 0.3333, 0.112], ["Ga", 0.8333, 0.6667, 0.112], ["Ga", 0.8333, 0.1667, 0.112], ["N", 0.1667, 0.6667, 0.1258], ["N", 0.3333, 1.0, 0.1258], ["N", 0.1667, 0.1667, 0.1258], ["N", 0.3333, 0.5, 0.1258], ["N", 0.5, 0.8333, 0.1258], ["N", 0.5, 0.3333, 0.1258], ["N", 0.6667, 0.6667, 0.1258], ["N", 0.8333, 1.0, 0.1258], ["N", 0.6667, 0.1667, 0.1258], ["N", 0.8333, 0.5, 0.1258], ["N", 0.0, 0.8333, 0.1258], ["N", 1.0, 0.3333, 0.1258], ["Ga", 0.1667, 0.6667, 0.168], ["Ga", 0.3333, 1.0, 0.168], ["Ga", 0.1667, 0.1667, 0.168], ["Ga", 0.3333, 0.5, 0.168], ["Ga", 0.5, 0.8333, 0.168], ["Ga", 0.5, 0.3333, 0.168], ["Ga", 0.6667, 0.6667, 0.168], ["Ga", 0.8333, 1.0, 0.168], ["Ga", 0.6667, 0.1667, 0.168], ["Ga", 0.8333, 0.5, 0.168], ["Ga", 0.0, 0.8333, 0.168], ["Ga", 1.0, 0.3333, 0.168], ["N", 0.0, 0.5, 0.1818], ["N", 0.1667, 0.8333, 0.1818], ["N", 0.0, 0.0, 0.1818], ["N", 0.1667, 0.3333, 0.1818], ["N", 0.3333, 0.6667, 0.1818], ["N", 0.3333, 0.1667, 0.1818], ["N", 0.5, 0.5, 0.1818], ["N", 0.6667, 0.8333, 0.1818], ["N", 0.5, 0.0, 0.1818], ["N", 0.6667, 0.3333, 0.1818], ["N", 0.8333, 0.6667, 0.1818], ["N", 0.8333, 0.1667, 0.1818], ["Ga", 0.0, 0.5, 0.224], ["Ga", 0.1667, 0.8333, 0.224], ["Ga", 0.0, 0.0, 0.224], ["Ga", 0.1667, 0.3333, 0.224], ["Ga", 0.3333, 0.6667, 0.224], ["Ga", 0.3333, 0.1667, 0.224], ["Ga", 0.5, 0.5, 0.224], ["Ga", 0.6667, 0.8333, 0.224], ["Ga", 0.5, 0.0, 0.224], ["Ga", 0.6667, 0.3333, 0.224], ["Ga", 0.8333, 0.6667, 0.224], ["Ga", 0.8333, 0.1667, 0.224], ["N", 0.1667, 0.6667, 0.2378], ["N", 0.3333, 1.0, 0.2378], ["N", 0.1667, 0.1667, 0.2378], ["N", 0.3333, 0.5, 0.2378], ["N", 0.5, 0.8333, 0.2378], ["N", 0.5, 0.3333, 0.2378], ["N", 0.6667, 0.6667, 0.2378], ["N", 0.8333, 1.0, 0.2378], ["N", 0.6667, 0.1667, 0.2378], ["N", 0.8333, 0.5, 0.2378], ["N", 0.0, 0.8333, 0.2378], ["N", 1.0, 0.3333, 0.2378], ["H", 0.3333, 1.0, 0.2598], ["H", 0.1667, 0.1667, 0.2598], ["H", 0.3333, 0.5, 0.2598], ["H", 0.5, 0.8333, 0.2598], ["H", 0.6667, 0.6667, 0.2598], ["H", 0.6667, 0.1667, 0.2598], ["H", 0.8333, 0.5, 0.2598], ["H", 0.0, 0.8333, 0.2598], ["H", 1.0, 0.3333, 0.2598], ["O", 0.2337, 0.2832, 0.8949], ["O", 0.8153, 0.3508, 0.9029], ["O", 0.9561, 0.5818, 0.6793], ["Tb", 0.5749, 0.6828, 0.8225], ["P", 0.6682, 0.6863, 0.8829], ["Tb", 0.2664, 0.1284, 0.9135], ["N", 0.8349, 0.6755, 0.6461], ["N", 0.3924, 0.9961, 0.8232], ["Tb", 0.1925, 0.9475, 0.7967], ["O", 0.359, 0.3755, 0.7561], ["N", 0.5647, 0.7128, 0.9041], ["O", 0.9007, 0.4603, 0.7722], ["P", 0.6065, 0.7376, 0.7112], ["P", 0.3789, 0.1126, 0.8428], ["N", 0.5374, 0.2458, 0.8494], ["N", 0.3646, 0.8653, 0.7638], ["N", 0.0112, 0.0388, 0.6461], ["Tb", 0.932, 0.0936, 0.7319], ["Tb", 0.8765, 0.6017, 0.8033], ["N", 0.803, 0.4471, 0.8423], ["O", 0.0972, 0.7355, 0.7723], ["O", 0.034, 0.0001, 0.9638], ["O", 0.355, 0.1989, 0.9614], ["N", 0.189, 0.6577, 0.7292], ["Tb", 0.1875, 0.0299, 0.6706], ["O", 0.3133, 0.4786, 0.6875], ["O", 0.9598, 0.2438, 0.8742], ["P", 0.6738, 0.3102, 0.8261], ["P", 0.9726, 0.7103, 0.6632], ["P", 0.6105, 0.2194, 0.7245], ["O", 0.7528, 0.3131, 0.7061], ["O", 0.1405, 0.1656, 0.7028], ["O", 0.5169, 0.6555, 0.7368], ["Tb", 0.9718, 0.3317, 0.9314], ["N", 0.4957, 0.2794, 0.916], ["O", 0.1507, 0.3277, 0.9568], ["Tb", 0.0104, 0.8069, 0.7343], ["Tb", 0.949, 0.4823, 0.7277], ["P", 0.3493, 0.5096, 0.6558], ["N", 0.53, 0.8065, 0.6919], ["O", 0.887, 0.7349, 0.9593], ["O", 0.6468, 0.9852, 0.898], ["Tb", 0.6703, 0.4082, 0.8846], ["Tb", 0.5981, 0.4865, 0.7596], ["P", 0.5072, 0.3248, 0.9494], ["N", 0.7215, 0.6726, 0.7914], ["N", 0.6401, 0.324, 0.9618], ["N", 0.0863, 0.3832, 0.8212], ["O", 0.1452, 0.8452, 0.9606], ["O", 0.8338, 0.0748, 0.7721], ["N", 0.902, 0.2991, 0.6393], ["O", 0.4689, 0.9917, 0.9598], ["O", 0.1178, 0.799, 0.6474], ["Tb", 0.7802, 0.0633, 0.8537], ["Tb", 0.6971, 0.1668, 0.6655], ["O", 0.6674, 0.9035, 0.8138], ["O", 0.0448, 0.9005, 0.9181], ["Tb", 0.5716, 0.0099, 0.7904], ["N", 0.4974, 0.4676, 0.9568], ["N", 0.2283, 0.5845, 0.7797], ["O", 0.8114, 0.586, 0.7293], ["O", 0.6426, 0.8197, 0.6417], ["Tb", 0.2785, 0.1701, 0.7367], ["Tb", 0.3118, 0.4648, 0.9276], ["O", 0.0299, 0.328, 0.7373], ["Tb", 0.8246, 0.8811, 0.6698], ["Tb", 0.9981, 0.4598, 0.866], ["Tb", 0.0382, 0.2341, 0.6661], ["P", 0.5098, 0.8143, 0.6571], ["O", 0.6761, 0.8575, 0.9621], ["O", 0.8116, 0.1783, 0.9592], ["O", 0.7514, 0.6411, 0.9028], ["O", 0.8404, 0.09, 0.6868], ["O", 0.6453, 0.1732, 0.753], ["Tb", 0.2664, 0.4844, 0.7366], ["Tb", 0.8757, 0.9201, 0.7971], ["Tb", 0.371, 0.8745, 0.7141], ["O", 0.2352, 0.9644, 0.7138], ["O", 0.3517, 0.5355, 0.8211], ["O", 0.5052, 0.8126, 0.86], ["Tb", 0.6272, 0.1407, 0.9346], ["N", 0.2797, 0.0287, 0.8711], ["N", 0.3736, 0.6643, 0.6457], ["O", 0.5435, 0.0886, 0.7043], ["O", 0.9607, 0.0552, 0.8363], ["O", 0.7708, 0.8181, 0.866], ["O", 0.2867, 0.1604, 0.8247], ["O", 0.39, 0.8132, 0.9047], ["O", 0.5867, 0.5648, 0.8621], ["Tb", 0.1423, 0.2465, 0.8502], ["O", 0.0911, 0.7074, 0.8821], ["O", 0.3264, 0.6407, 0.9568], ["N", 0.0612, 0.9965, 0.7601], ["O", 0.6571, 0.3327, 0.6485], ["O", 0.1518, 0.5045, 0.9061], ["P", 0.2259, 0.7134, 0.7625], ["O", 0.757, 0.8556, 0.7202], ["Tb", 0.0114, 0.8456, 0.868], ["Tb", 0.9154, 0.2896, 0.7873], ["P", 0.2148, 0.5335, 0.8132], ["O", 0.6352, 0.3681, 0.7986], ["O", 0.4715, 0.4913, 0.6449], ["P", 0.024, 0.8693, 0.9504], ["Tb", 0.6725, 0.6876, 0.9462], ["O", 0.6369, 0.6472, 0.6906], ["O", 0.2143, 0.4004, 0.6393], ["O", 0.0157, 0.5173, 0.9576], ["O", 0.9827, 0.82, 0.6871], ["O", 0.1942, 0.6375, 0.8329], ["N", 0.0118, 0.8196, 0.8224], ["P", 0.5287, 0.8329, 0.893], ["Tb", 0.6917, 0.479, 0.6836], ["N", 0.5285, 0.3025, 0.7246], ["Tb", 0.185, 0.6858, 0.9317], ["Tb", 0.2991, 0.8269, 0.8595], ["N", 0.5024, 0.949, 0.6481], ["O", 0.3462, 0.1544, 0.6437], ["N", 0.7217, 0.1949, 0.8193]]}, "structure_after_r2scan": {"lattice_angstrom": [[9.567, 5.524, 0.0], [-9.567, 5.524, 0.0], [0.0, 0.0, 46.381]], "sites_fractional": [["Ga", 0.9806, 0.4624, 0.6093], ["Ga", 0.1569, 0.8228, 0.6052], ["Ga", 0.0044, 0.0073, 0.6074], ["Ga", 0.1752, 0.3382, 0.5992], ["Ga", 0.3327, 0.6648, 0.6036], ["Ga", 0.335, 0.1642, 0.6058], ["Ga", 0.4997, 0.498, 0.604], ["Ga", 0.6645, 0.8322, 0.6008], ["Ga", 0.4957, 0.9908, 0.6054], ["Ga", 0.6636, 0.3332, 0.6082], ["Ga", 0.8324, 0.6651, 0.6061], ["Ga", 0.844, 0.1782, 0.605], ["N", 0.1561, 0.6524, 0.5945], ["N", 0.3277, 0.9901, 0.5922], ["N", 0.1713, 0.1676, 0.5905], ["N", 0.3415, 0.5055, 0.5887], ["N", 0.4967, 0.8289, 0.5889], ["N", 0.5008, 0.3331, 0.5916], ["N", 0.6668, 0.664, 0.5911], ["N", 0.8336, 0.0027, 0.5919], ["N", 0.6631, 0.1645, 0.5928], ["N", 0.8333, 0.4961, 0.5931], ["N", 0.998, 0.8348, 0.5918], ["N", 0.0086, 0.3309, 0.5869], ["Ga", 0.1638, 0.6634, 0.5504], ["Ga", 0.3325, 0.9985, 0.5497], ["Ga", 0.1671, 0.1657, 0.5488], ["Ga", 0.3352, 0.5015, 0.5475], ["Ga", 0.4992, 0.8333, 0.5478], ["Ga", 0.5006, 0.333, 0.5494], ["Ga", 0.6669, 0.6655, 0.5488], ["Ga", 0.835, 0.0021, 0.5493], ["Ga", 0.666, 0.1668, 0.5501], ["Ga", 0.8336, 0.4989, 0.5504], ["Ga", 0.9996, 0.834, 0.5496], ["Ga", 0.0005, 0.3338, 0.5469], ["N", 0.0, 0.5, 0.5351], ["N", 0.1667, 0.8333, 0.5351], ["N", 0.0, 0.0, 0.5351], ["N", 0.1667, 0.3333, 0.5351], ["N", 0.3333, 0.6667, 0.5351], ["N", 0.3333, 0.1667, 0.5351], ["N", 0.5, 0.5, 0.5351], ["N", 0.6667, 0.8333, 0.5351], ["N", 0.5, 0.0, 0.5351], ["N", 0.6667, 0.3333, 0.5351], ["N", 0.8333, 0.6667, 0.5351], ["N", 0.8333, 0.1667, 0.5351], ["Ga", 0.0, 0.5, 0.4929], ["Ga", 0.1667, 0.8333, 0.4929], ["Ga", 0.0, 0.0, 0.4929], ["Ga", 0.1667, 0.3333, 0.4929], ["Ga", 0.3333, 0.6667, 0.4929], ["Ga", 0.3333, 0.1667, 0.4929], ["Ga", 0.5, 0.5, 0.4929], ["Ga", 0.6667, 0.8333, 0.4929], ["Ga", 0.5, 0.0, 0.4929], ["Ga", 0.6667, 0.3333, 0.4929], ["Ga", 0.8333, 0.6667, 0.4929], ["Ga", 0.8333, 0.1667, 0.4929], ["N", 0.1667, 0.6667, 0.4791], ["N", 0.3333, 1.0, 0.4791], ["N", 0.1667, 0.1667, 0.4791], ["N", 0.3333, 0.5, 0.4791], ["N", 0.5, 0.8333, 0.4791], ["N", 0.5, 0.3333, 0.4791], ["N", 0.6667, 0.6667, 0.4791], ["N", 0.8333, 1.0, 0.4791], ["N", 0.6667, 0.1667, 0.4791], ["N", 0.8333, 0.5, 0.4791], ["N", 0.0, 0.8333, 0.4791], ["N", 1.0, 0.3333, 0.4791], ["Ga", 0.1667, 0.6667, 0.4369], ["Ga", 0.3333, 1.0, 0.4369], ["Ga", 0.1667, 0.1667, 0.4369], ["Ga", 0.3333, 0.5, 0.4369], ["Ga", 0.5, 0.8333, 0.4369], ["Ga", 0.5, 0.3333, 0.4369], ["Ga", 0.6667, 0.6667, 0.4369], ["Ga", 0.8333, 1.0, 0.4369], ["Ga", 0.6667, 0.1667, 0.4369], ["Ga", 0.8333, 0.5, 0.4369], ["Ga", 0.0, 0.8333, 0.4369], ["Ga", 1.0, 0.3333, 0.4369], ["N", 0.0, 0.5, 0.4231], ["N", 0.1667, 0.8333, 0.4231], ["N", 0.0, 0.0, 0.4231], ["N", 0.1667, 0.3333, 0.4231], ["N", 0.3333, 0.6667, 0.4231], ["N", 0.3333, 0.1667, 0.4231], ["N", 0.5, 0.5, 0.4231], ["N", 0.6667, 0.8333, 0.4231], ["N", 0.5, 0.0, 0.4231], ["N", 0.6667, 0.3333, 0.4231], ["N", 0.8333, 0.6667, 0.4231], ["N", 0.8333, 0.1667, 0.4231], ["Ga", 0.0, 0.5, 0.381], ["Ga", 0.1667, 0.8333, 0.381], ["Ga", 0.0, 0.0, 0.381], ["Ga", 0.1667, 0.3333, 0.381], ["Ga", 0.3333, 0.6667, 0.381], ["Ga", 0.3333, 0.1667, 0.381], ["Ga", 0.5, 0.5, 0.381], ["Ga", 0.6667, 0.8333, 0.381], ["Ga", 0.5, 0.0, 0.381], ["Ga", 0.6667, 0.3333, 0.381], ["Ga", 0.8333, 0.6667, 0.381], ["Ga", 0.8333, 0.1667, 0.381], ["N", 0.1667, 0.6667, 0.3672], ["N", 0.3333, 1.0, 0.3672], ["N", 0.1667, 0.1667, 0.3672], ["N", 0.3333, 0.5, 0.3672], ["N", 0.5, 0.8333, 0.3672], ["N", 0.5, 0.3333, 0.3672], ["N", 0.6667, 0.6667, 0.3672], ["N", 0.8333, 1.0, 0.3672], ["N", 0.6667, 0.1667, 0.3672], ["N", 0.8333, 0.5, 0.3672], ["N", 0.0, 0.8333, 0.3672], ["N", 1.0, 0.3333, 0.3672], ["H", 0.3333, 1.0, 0.3452], ["H", 0.1667, 0.1667, 0.3452], ["H", 0.3333, 0.5, 0.3452], ["H", 0.5, 0.8333, 0.3452], ["H", 0.6667, 0.6667, 0.3452], ["H", 0.6667, 0.1667, 0.3452], ["H", 0.8333, 0.5, 0.3452], ["H", 0.0, 0.8333, 0.3452], ["H", 1.0, 0.3333, 0.3452], ["Ga", 0.0019, 0.499, 0.9962], ["Ga", 0.1703, 0.8366, 0.0031], ["Ga", 0.0033, 0.0064, 0.0042], ["Ga", 0.1664, 0.3358, 0.9975], ["Ga", 0.3369, 0.6653, 0.9965], ["Ga", 0.336, 0.1712, 0.0023], ["Ga", 0.4965, 0.4955, 0.0014], ["Ga", 0.6679, 0.8449, 0.0008], ["Ga", 0.4964, 0.9995, 0.9988], ["Ga", 0.6656, 0.3338, 0.9995], ["Ga", 0.8403, 0.6712, 0.0039], ["Ga", 0.8331, 0.1698, 0.999], ["N", 0.1689, 0.6674, 0.012], ["N", 0.3328, 0.0033, 0.0146], ["N", 0.1699, 0.1734, 0.0144], ["N", 0.3321, 0.5004, 0.0135], ["N", 0.4962, 0.8327, 0.0136], ["N", 0.5021, 0.3349, 0.0161], ["N", 0.6693, 0.6701, 0.0126], ["N", 0.837, 0.0068, 0.0146], ["N", 0.6658, 0.1667, 0.0136], ["N", 0.8374, 0.502, 0.0128], ["N", 0.0038, 0.8374, 0.016], ["N", 0.001, 0.3356, 0.0128], ["Ga", 0.1671, 0.6652, 0.0549], ["Ga", 0.3344, 0.001, 0.0564], ["Ga", 0.1682, 0.1695, 0.0563], ["Ga", 0.3322, 0.5, 0.0554], ["Ga", 0.498, 0.8327, 0.0554], ["Ga", 0.5009, 0.3337, 0.0569], ["Ga", 0.6661, 0.667, 0.0558], ["Ga", 0.8331, 0.0016, 0.0564], ["Ga", 0.6663, 0.1663, 0.0554], ["Ga", 0.8342, 0.4987, 0.0555], ["Ga", 0.001, 0.834, 0.0576], ["Ga", 0.0003, 0.3336, 0.0549], ["N", 0.0, 0.5, 0.0698], ["N", 0.1667, 0.8333, 0.0698], ["N", 0.0, 0.0, 0.0698], ["N", 0.1667, 0.3333, 0.0698], ["N", 0.3333, 0.6667, 0.0698], ["N", 0.3333, 0.1667, 0.0698], ["N", 0.5, 0.5, 0.0698], ["N", 0.6667, 0.8333, 0.0698], ["N", 0.5, 0.0, 0.0698], ["N", 0.6667, 0.3333, 0.0698], ["N", 0.8333, 0.6667, 0.0698], ["N", 0.8333, 0.1667, 0.0698], ["Ga", 0.0, 0.5, 0.112], ["Ga", 0.1667, 0.8333, 0.112], ["Ga", 0.0, 0.0, 0.112], ["Ga", 0.1667, 0.3333, 0.112], ["Ga", 0.3333, 0.6667, 0.112], ["Ga", 0.3333, 0.1667, 0.112], ["Ga", 0.5, 0.5, 0.112], ["Ga", 0.6667, 0.8333, 0.112], ["Ga", 0.5, 0.0, 0.112], ["Ga", 0.6667, 0.3333, 0.112], ["Ga", 0.8333, 0.6667, 0.112], ["Ga", 0.8333, 0.1667, 0.112], ["N", 0.1667, 0.6667, 0.1258], ["N", 0.3333, 1.0, 0.1258], ["N", 0.1667, 0.1667, 0.1258], ["N", 0.3333, 0.5, 0.1258], ["N", 0.5, 0.8333, 0.1258], ["N", 0.5, 0.3333, 0.1258], ["N", 0.6667, 0.6667, 0.1258], ["N", 0.8333, 1.0, 0.1258], ["N", 0.6667, 0.1667, 0.1258], ["N", 0.8333, 0.5, 0.1258], ["N", 0.0, 0.8333, 0.1258], ["N", 1.0, 0.3333, 0.1258], ["Ga", 0.1667, 0.6667, 0.168], ["Ga", 0.3333, 1.0, 0.168], ["Ga", 0.1667, 0.1667, 0.168], ["Ga", 0.3333, 0.5, 0.168], ["Ga", 0.5, 0.8333, 0.168], ["Ga", 0.5, 0.3333, 0.168], ["Ga", 0.6667, 0.6667, 0.168], ["Ga", 0.8333, 1.0, 0.168], ["Ga", 0.6667, 0.1667, 0.168], ["Ga", 0.8333, 0.5, 0.168], ["Ga", 0.0, 0.8333, 0.168], ["Ga", 1.0, 0.3333, 0.168], ["N", 0.0, 0.5, 0.1818], ["N", 0.1667, 0.8333, 0.1818], ["N", 0.0, 0.0, 0.1818], ["N", 0.1667, 0.3333, 0.1818], ["N", 0.3333, 0.6667, 0.1818], ["N", 0.3333, 0.1667, 0.1818], ["N", 0.5, 0.5, 0.1818], ["N", 0.6667, 0.8333, 0.1818], ["N", 0.5, 0.0, 0.1818], ["N", 0.6667, 0.3333, 0.1818], ["N", 0.8333, 0.6667, 0.1818], ["N", 0.8333, 0.1667, 0.1818], ["Ga", 0.0, 0.5, 0.224], ["Ga", 0.1667, 0.8333, 0.224], ["Ga", 0.0, 0.0, 0.224], ["Ga", 0.1667, 0.3333, 0.224], ["Ga", 0.3333, 0.6667, 0.224], ["Ga", 0.3333, 0.1667, 0.224], ["Ga", 0.5, 0.5, 0.224], ["Ga", 0.6667, 0.8333, 0.224], ["Ga", 0.5, 0.0, 0.224], ["Ga", 0.6667, 0.3333, 0.224], ["Ga", 0.8333, 0.6667, 0.224], ["Ga", 0.8333, 0.1667, 0.224], ["N", 0.1667, 0.6667, 0.2378], ["N", 0.3333, 1.0, 0.2378], ["N", 0.1667, 0.1667, 0.2378], ["N", 0.3333, 0.5, 0.2378], ["N", 0.5, 0.8333, 0.2378], ["N", 0.5, 0.3333, 0.2378], ["N", 0.6667, 0.6667, 0.2378], ["N", 0.8333, 1.0, 0.2378], ["N", 0.6667, 0.1667, 0.2378], ["N", 0.8333, 0.5, 0.2378], ["N", 0.0, 0.8333, 0.2378], ["N", 1.0, 0.3333, 0.2378], ["H", 0.3333, 1.0, 0.2598], ["H", 0.1667, 0.1667, 0.2598], ["H", 0.3333, 0.5, 0.2598], ["H", 0.5, 0.8333, 0.2598], ["H", 0.6667, 0.6667, 0.2598], ["H", 0.6667, 0.1667, 0.2598], ["H", 0.8333, 0.5, 0.2598], ["H", 0.0, 0.8333, 0.2598], ["H", 1.0, 0.3333, 0.2598], ["O", 0.1862, 0.2574, 0.9005], ["O", 0.8061, 0.3379, 0.9044], ["O", 0.95, 0.5818, 0.6789], ["Tb", 0.5729, 0.6832, 0.8221], ["P", 0.6549, 0.6803, 0.8822], ["Tb", 0.2563, 0.1242, 0.9163], ["N", 0.8278, 0.6802, 0.6469], ["N", 0.3872, 0.9972, 0.8258], ["Tb", 0.1935, 0.9437, 0.7973], ["O", 0.3646, 0.3913, 0.7564], ["N", 0.5574, 0.7101, 0.9045], ["O", 0.8627, 0.4444, 0.7704], ["P", 0.5921, 0.7509, 0.7123], ["P", 0.3727, 0.113, 0.8452], ["N", 0.5324, 0.2438, 0.8522], ["N", 0.3353, 0.8468, 0.7713], ["N", 0.0126, 0.0414, 0.6473], ["Tb", 0.9218, 0.0946, 0.7329], ["Tb", 0.8742, 0.6049, 0.8049], ["N", 0.7938, 0.4473, 0.8435], ["O", 0.07, 0.7243, 0.7734], ["O", 0.0348, 0.9971, 0.9644], ["O", 0.3577, 0.2019, 0.9624], ["N", 0.1765, 0.6617, 0.7305], ["Tb", 0.1916, 0.0291, 0.673], ["O", 0.3036, 0.48, 0.6874], ["O", 0.9469, 0.2368, 0.8765], ["P", 0.6643, 0.3079, 0.8281], ["P", 0.9658, 0.7115, 0.6637], ["P", 0.575, 0.2016, 0.7203], ["O", 0.7307, 0.2905, 0.7078], ["O", 0.1348, 0.1631, 0.704], ["O", 0.4916, 0.6961, 0.7377], ["Tb", 0.9844, 0.3065, 0.9271], ["N", 0.4731, 0.3184, 0.916], ["O", 0.1575, 0.3268, 0.9579], ["Tb", 0.0003, 0.8072, 0.7357], ["Tb", 0.9324, 0.4764, 0.7263], ["P", 0.3455, 0.5137, 0.6559], ["N", 0.5316, 0.8272, 0.6908], ["O", 0.8847, 0.7306, 0.9608], ["O", 0.6449, 0.9817, 0.8996], ["Tb", 0.6673, 0.4065, 0.8873], ["Tb", 0.6033, 0.4737, 0.761], ["P", 0.5026, 0.3356, 0.95], ["N", 0.7243, 0.6755, 0.7908], ["N", 0.6361, 0.327, 0.9596], ["N", 0.0836, 0.3823, 0.8255], ["O", 0.1434, 0.8411, 0.961], ["O", 0.8263, 0.0863, 0.7734], ["N", 0.9022, 0.3011, 0.639], ["O", 0.4727, 0.9945, 0.9604], ["O", 0.1105, 0.7998, 0.6476], ["Tb", 0.7647, 0.059, 0.8542], ["Tb", 0.6926, 0.1671, 0.6646], ["O", 0.6616, 0.9041, 0.814], ["O", 0.0344, 0.891, 0.9192], ["Tb", 0.561, 0.0085, 0.7922], ["N", 0.4979, 0.476, 0.9607], ["N", 0.179, 0.5577, 0.7805], ["O", 0.7943, 0.5778, 0.7268], ["O", 0.6405, 0.8194, 0.6418], ["Tb", 0.2671, 0.1736, 0.7393], ["Tb", 0.3189, 0.4612, 0.9276], ["O", 0.0231, 0.3292, 0.7362], ["Tb", 0.8207, 0.8852, 0.6709], ["Tb", 0.9915, 0.4588, 0.8666], ["Tb", 0.041, 0.239, 0.6677], ["P", 0.5082, 0.8217, 0.6562], ["O", 0.6814, 0.8594, 0.9623], ["O", 0.8226, 0.1764, 0.9595], ["O", 0.7504, 0.6463, 0.9011], ["O", 0.8374, 0.093, 0.6866], ["O", 0.5667, 0.1108, 0.7469], ["Tb", 0.2615, 0.4924, 0.7366], ["Tb", 0.8737, 0.9239, 0.798], ["Tb", 0.3791, 0.8852, 0.7221], ["O", 0.229, 0.9636, 0.719], ["O", 0.3485, 0.5596, 0.819], ["O", 0.5004, 0.8179, 0.861], ["Tb", 0.6413, 0.139, 0.9359], ["N", 0.2734, 0.031, 0.8737], ["N", 0.3726, 0.6686, 0.6456], ["O", 0.5041, 0.0892, 0.6963], ["O", 0.9491, 0.0487, 0.8388], ["O", 0.7518, 0.8082, 0.8637], ["O", 0.2821, 0.161, 0.8269], ["O", 0.3858, 0.814, 0.9062], ["O", 0.5676, 0.5556, 0.8628], ["Tb", 0.1297, 0.2355, 0.8534], ["O", 0.0809, 0.702, 0.8842], ["O", 0.326, 0.6371, 0.957], ["N", 0.0495, 0.9997, 0.7615], ["O", 0.6571, 0.3383, 0.6482], ["O", 0.1545, 0.5003, 0.9049], ["P", 0.198, 0.6999, 0.7646], ["O", 0.7462, 0.8599, 0.7214], ["Tb", 0.9961, 0.8405, 0.8694], ["Tb", 0.9203, 0.3025, 0.7882], ["P", 0.2003, 0.5334, 0.8145], ["O", 0.6161, 0.3561, 0.8005], ["O", 0.4687, 0.4933, 0.6459], ["P", 0.0213, 0.8642, 0.9514], ["Tb", 0.6721, 0.6863, 0.9456], ["O", 0.6079, 0.6407, 0.6953], ["O", 0.2121, 0.4049, 0.639], ["O", 0.0129, 0.5007, 0.9568], ["O", 0.9794, 0.8209, 0.6879], ["O", 0.1747, 0.6375, 0.833], ["N", 0.0126, 0.8217, 0.8239], ["P", 0.5224, 0.8318, 0.894], ["Tb", 0.671, 0.4808, 0.6837], ["N", 0.5132, 0.3013, 0.7234], ["Tb", 0.1748, 0.673, 0.9316], ["Tb", 0.2881, 0.8244, 0.8611], ["N", 0.5051, 0.9545, 0.6451], ["O", 0.3397, 0.1585, 0.6441], ["N", 0.7164, 0.1969, 0.8202]]}, "definitions": "The barrier for holes is the channel's valence edge less the insulator's, and that for electrons is the insulator's conduction edge less the channel's. By our own rule, the glass's valence edge passes over one filled level for every 20 anions, which in oxides usually puts it 0.2 to 0.7 eV under the highest, and with nitrogen can put it further. Its conduction edge passes over up to as many empty levels that are spread over fewer than ten atoms.", "run_times": ["r²SCAN and HSE06 on the channel's crystal in our DFT code (4 atoms): 11 s on 16 vCPUs (Intel Xeon).", "melt, quench and vibrations of the glass with PET-MAD, 6 runs (103 atoms): 899 to 2,210 s each on 4 vCPUs (AMD EPYC, Intel Xeon).", "r²SCAN relaxation of the glass in our DFT code, 6 runs (103 atoms): 156 to 499 s each on 16 vCPUs (AMD EPYC, Intel Xeon).", "levels of the glass in our DFT code, once with HSE06 and twice with dielectric-dependent PBE0, 6 runs (103 atoms): 194 to 266 s each on 16 vCPUs (AMD EPYC).", "melt and quench of the insulator on the channel with PET-MAD, 10 runs (286 atoms): 1,397 to 1,764 s each on 16 vCPUs (AMD EPYC).", "r²SCAN relaxation of the stack in our DFT code, 10 runs (376 atoms): 423 to 1,496 s each on 16 vCPUs (AMD EPYC, Intel Xeon)."]}